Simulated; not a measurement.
{"title": "The resistivity that dilute Cl adds to Al2Ti", "method": "Plane-wave PAW DFT in our DFT code, at 570 eV with a Fermi–Dirac smearing of 0.1 eV. In a small cell of 72 sites, r²SCAN relaxed each defect from one or more shaken starts with no symmetry, and the lowest end was searched for lower electronic and magnetic states in each functional but LAK, which is run without spin, and only where r²SCAN finds no moment. A moment that gains under 0.01 eV is dropped. That form, and up to two within 0.2 eV of it, were then relaxed with their symmetry held in a large cell of 216 sites at the crystal's own lattice, which chose between them. The resistivity is that of a lone defect in the infinite metal, to all orders in the large cell's self-consistent potential (on 3×3×3 k-points), and is averaged over its equivalent sites and orientations. One at.% is one defect for each 100 of the crystal's atoms. At the Al site 4j, a separate search in that small cell began with the guest in holes beside the empty site, or in the place of an unlike neighbour that had moved onto it. A few of its lowest new ends were further starts, and were ranked in the large cell too. One is taken if it's lower by about 0.02 eV or more. At the Al site 4j, a lower form of another sort, with the guest well off that site or a host atom off its own, is given separately, as a pair. Its gain is from the final runs, while the energies of the next lowest ends are the relaxations', so the two can differ. PBEsol, RPBE and LAK take the same structure, scaled to their own volume of the crystal. It's the cold, dilute limit, with no phonons, clusters or Kondo effect, and with no spin–orbit coupling unless that is named.", "our tests": "In our r²SCAN tests on about ten symmetric defects in six good metals, a denser mesh or a smearing of 0.04 eV changed the resistivity by at most 2%, and a cell of half the size by at most 4% (or 5% for one very weak scatterer). On 28 impurities' places, about twice as many fresh starts of the same kinds found nothing lower by more than about 0.01 eV, but other kinds of start often did. The functionals' spread is no bound on the error. Every guest between the sites also had a separate search, which began with it in a host atom's place. That found a lower form for about one in twelve, all in compounds, and their records give that form or tell of it. About half of all the guests between the sites also had a wider search in VASP, which led to a form lower than ours for about 4% of them, so some of the rest probably have one too. Where H, B, C, N, O, F, P, S, Cl or Ar stands for a host atom, it was also searched from farther off that site. That found a lower form or pair at about one site in five, as their records say. Other guests had that search only in a few roomy hosts. About 600 of the searched sites also had a wider search in VASP, which led to a still lower form or pair at about 4% of them, so some of the rest probably have one too.", "lab check": "This method passed its lab check on elemental metals. The main method differed from the measured residual resistivities of 67 solutes and vacancies, in 12 elemental metals, by 30% on average, where our limit for passing is 35%. The 6 vacancies were off by a factor of 1.6 on average (5 too high), and the 12 solutes in cobalt by a factor of 1.6 on average (11 too low). The worst was a magnetic solute, too low by a factor of 4.9 in r²SCAN, but within a quarter in three other functionals. The main method differed from 6 less certain values, among them Ru's only two, by a factor of 2.3 on average. We found no measurement for Rh, Ir or a compound.", "host": {"formula": "Al2Ti", "structure": "space group Cmmm", "space group": "Cmmm (65)", "a, b and c in r²SCAN, Å": [3.916, 12.078, 3.99]}, "defects": [{"defect": "Cl between the sites", "the added resistivity in the dilute limit, in µΩ·cm per at.%, as a mean over directions": {"r²SCAN": 35.8, "PBEsol": 36.5, "RPBE": 36.5, "LAK": 35.7}, "the methods' range, as % of their mean": 2, "that resistivity along each axis, in r²SCAN": {"a": 31.2, "b": 35.1, "c": 41.2}, "that resistivity from the small cell, in r²SCAN": {"relaxed": 35.9}, "the relaxed defect, in r²SCAN": {"nearest atoms' distances from it, Å (and those of their sites in the perfect crystal)": ["1 Al at 2.15 (1.32)", "1 Ti at 2.29 (2.14)", "2 Ti at 2.30 (2.08)", "1 Al at 2.41 (2.22)"], "largest move of a host atom, Å": 0.83, "swelling of the crystal at a fixed number of sites, Å³, from the stress": 25.2, "Bader charge, e": -1.43, "host atoms' median Bader charges, e": {"Ti": 0.85}}, "search": {"starts": 5, "of which ended in this form": 2, "next lowest ends, in r²SCAN": [{"eV higher, in the small cell": 1.05, "nearest atoms": {"Al": 3, "Ti": 2}, "shortest distance, Å": 2.12}, {"eV higher, in the small cell": 1.66, "nearest atoms": {"Al": 4, "Ti": 2}, "shortest distance, Å": 2.16}, {"eV higher, in the small cell": 2.01, "nearest atoms": {"Al": 3, "Ti": 2}, "shortest distance, Å": 2.09}]}, "doubts": ["Some of these results are doubtful; see the notes after them."], "notes_on_the_results": {"doubts": ["A host atom has moved 0.83 Å from its site, so the name says only how the defect began, and the method is less reliable for it."]}}, {"defect": "Cl bound to a vacancy on the Ti site", "the added resistivity in the dilute limit, in µΩ·cm per at.%, as a mean over directions": {"r²SCAN": 56.4, "PBEsol": 55.5, "RPBE": 56.8, "LAK": 56.8}, "the methods' range, as % of their mean": 2, "that resistivity along each axis, in r²SCAN": {"a": 37.4, "b": 57.4, "c": 74.3}, "that resistivity from the small cell, in r²SCAN": {"relaxed": 55.0, "with the host's atoms left on their sites": 54.2}, "the relaxed defect, in r²SCAN": {"nearest atoms' distances from it, Å (and those of their sites in the perfect crystal)": ["2 Ti at 2.47 (2.45)", "2 Al at 2.52 (2.37)", "4 Al at 2.94 (2.86)"], "largest move of a host atom, Å": 0.15, "distance from the site's middle, Å": 0.79, "swelling of the crystal at a fixed number of sites, Å³, from the stress": 6.2, "Bader charge, e": -1.11, "host atoms' median Bader charges, e": {"Ti": 0.85}}, "search": {"starts": 2, "of which ended in this form": 2}}, {"defect": "Cl on the Al site 2b", "the added resistivity in the dilute limit, in µΩ·cm per at.%, as a mean over directions": {"r²SCAN": 30.7, "PBEsol": 32.1, "RPBE": 31.9, "LAK": 29.8}, "the methods' range, as % of their mean": 7, "that resistivity along each axis, in r²SCAN": {"a": 18.6, "b": 26.8, "c": 46.8}, "that resistivity from the small cell, in r²SCAN": {"relaxed": 31.6, "with the host's atoms left on their sites": 34.2}, "the relaxed defect, in r²SCAN": {"nearest atoms' distances from it, Å (and those of their sites in the perfect crystal)": ["4 Ti at 2.64 (2.75)", "2 Al at 2.67 (2.53)", "2 Al at 2.79 (2.63)", "2 Al at 3.14 (3.09)", "2 Al at 3.25 (3.17)"], "largest move of a host atom, Å": 0.17, "distance from the site's middle, Å": 0.4, "swelling of the crystal at a fixed number of sites, Å³, from the stress": 4.7}, "search": {"starts": 2, "of which ended in this form": 2}}, {"defect": "Cl bound to a vacancy on the Al site 2d", "the added resistivity in the dilute limit, in µΩ·cm per at.%, as a mean over directions": {"r²SCAN": 35.6, "PBEsol": 35.7, "RPBE": 35.7, "LAK": 35.8}, "the methods' range, as % of their mean": 1, "that resistivity along each axis, in r²SCAN": {"a": 18.8, "b": 35.5, "c": 52.5}, "that resistivity from the small cell, in r²SCAN": {"relaxed": 35.8, "with the host's atoms left on their sites": 38.5}, "the relaxed defect, in r²SCAN": {"nearest atoms' distances from it, Å (and those of their sites in the perfect crystal)": ["2 Ti at 2.42 (2.30)", "2 Al at 2.51 (2.37)", "4 Al at 2.97 (2.89)"], "largest move of a host atom, Å": 0.15, "distance from the site's middle, Å": 0.75, "swelling of the crystal at a fixed number of sites, Å³, from the stress": 9.0}, "search": {"starts": 2, "of which ended in this form": 2}}, {"defect": "Cl bound to a vacancy on the Al site 4j", "the added resistivity in the dilute limit, in µΩ·cm per at.%, as a mean over directions": {"r²SCAN": 41.9, "PBEsol": 41.6, "RPBE": 42.0, "LAK": 42.3}, "the methods' range, as % of their mean": 2, "that resistivity along each axis, in r²SCAN": {"a": 32.0, "b": 41.1, "c": 52.4}, "that resistivity from the small cell, in r²SCAN": {"relaxed": 41.5, "with the host's atoms left on their sites": 41.1}, "the relaxed defect, in r²SCAN": {"nearest atoms' distances from it, Å (and those of their sites in the perfect crystal)": ["1 Ti at 2.37 (2.29)", "2 Ti at 2.44 (2.39)", "1 Al at 2.75 (2.62)", "2 Al at 2.79 (2.67)"], "largest move of a host atom, Å": 0.13, "distance from the site's middle, Å": 0.71, "swelling of the crystal at a fixed number of sites, Å³, from the stress": 8.2, "Bader charge, e": -1.03, "host atoms' median Bader charges, e": {"Ti": 0.85}}, "search": {"starts": 2, "of which ended in this form": 2}, "doubts": ["Some of these results are doubtful; see the notes after them."], "notes_on_the_results": {"doubts": ["In r²SCAN it's only metastable, since the same atoms are 0.05 eV lower as a pair: Cl at a vacancy of Ti, near Ti on the Al site 4j."]}}], "lower pairs": [{"defect": "Cl at a vacancy of Ti, near Ti on the Al site 4j", "the added resistivity in the dilute limit, in µΩ·cm per at.%, as a mean over directions": {"r²SCAN": 90.0, "PBEsol": 90.3, "RPBE": 91.1, "LAK": 88.5}, "the methods' range, as % of their mean": 3, "its energy less that of Cl bound to a vacancy on the Al site 4j, which has the same atoms, eV": {"r²SCAN": -0.05, "PBEsol": -0.09, "RPBE": -0.05}, "that resistivity along each axis, in r²SCAN": {"a": 59.0, "b": 85.2, "c": 126.0}, "that resistivity from the small cell, in r²SCAN": {"relaxed": 89.4}, "the relaxed defect, in r²SCAN": {"nearest atoms' distances from it, Å (and those of their sites in the perfect crystal)": ["1 Ti at 2.36 (0.87)", "2 Ti at 2.45 (2.41)", "1 Al at 2.55 (2.38)", "2 Al at 2.94 (2.83)"], "largest move of a host atom, Å": 2.95, "distance from the site's middle, Å": 2.27, "its distance from the nearest site, which is Ti's, Å": 0.87, "host atoms that moved over 1 Å": ["Ti by 2.95 Å, to 0.09 Å from the nearest site, which is Al's"], "swelling of the crystal at a fixed number of sites, Å³, from the stress": 9.1, "Bader charge, e": -1.07, "host atoms' median Bader charges, e": {"Ti": 0.85}}, "search": {"starts": 3, "of which ended in this form": 1, "next lowest ends, in r²SCAN": [{"eV higher, in the large cell": 0.08, "nearest atoms": {"Ti": 3, "Al": 3}, "shortest distance, Å": 2.37}]}}], "where it sits": {"about": "Each place's energy over the lowest one's, in eV, with any host atom that it replaces returned to the crystal. Vibrations are left out, and this doesn't say how much dissolves. Those of the lower pairs that have a displaced host atom are left out of all this, and can be the lowest near a bound. The energies depend on the host's chemical potentials, and are given at the two outer bounds, where one of its own point defects costs nothing. A compound that forms a second phase first can stop an eV or more short of either. A functional is left out if those defects lack it, or if in it they would form by themselves. A place that is lowest at both bounds is lowest at any composition, and otherwise these don't settle it.", "at the bound that is rich in Al": {"between the sites": {"r²SCAN": 2.52, "PBEsol": 2.36, "RPBE": 2.41}, "bound to a vacancy on the Ti site": {"r²SCAN": 0.0, "PBEsol": 0.0, "RPBE": 0.0}, "on the Al site 2b": {"r²SCAN": 1.74, "PBEsol": 1.66, "RPBE": 1.62}, "bound to a vacancy on the Al site 2d": {"r²SCAN": 1.76, "PBEsol": 1.77, "RPBE": 1.64}, "bound to a vacancy on the Al site 4j": {"r²SCAN": 1.75, "PBEsol": 1.67, "RPBE": 1.58}}, "at the bound that is rich in Ti": {"between the sites": {"r²SCAN": 1.55, "PBEsol": 1.43, "RPBE": 1.53}, "bound to a vacancy on the Ti site": {"r²SCAN": 0.57, "PBEsol": 0.53, "RPBE": 0.52}, "on the Al site 2b": {"r²SCAN": 0.0, "PBEsol": 0.0, "RPBE": 0.04}, "bound to a vacancy on the Al site 2d": {"r²SCAN": 0.01, "PBEsol": 0.11, "RPBE": 0.05}, "bound to a vacancy on the Al site 4j": {"r²SCAN": 0.01, "PBEsol": 0.0, "RPBE": 0.0}}, "halfway between those": {"between the sites": {"r²SCAN": 1.75, "PBEsol": 1.63, "RPBE": 1.71}, "bound to a vacancy on the Ti site": {"r²SCAN": 0.0, "PBEsol": 0.0, "RPBE": 0.0}, "on the Al site 2b": {"r²SCAN": 0.59, "PBEsol": 0.56, "RPBE": 0.57}, "bound to a vacancy on the Al site 2d": {"r²SCAN": 0.6, "PBEsol": 0.67, "RPBE": 0.59}, "bound to a vacancy on the Al site 4j": {"r²SCAN": 0.6, "PBEsol": 0.57, "RPBE": 0.53}}}, "series": ["The resistivity of Cl between the sites in conductors for wiring", "The resistivity of foreign atoms between the sites of Al2Ti", "The resistivity of Cl in place of an atom in conductors for wiring", "The resistivity of foreign atoms on the Ti site of Al2Ti", "The resistivity of foreign atoms on the Al site 2b of Al2Ti", "The resistivity of foreign atoms on the Al site 2d of Al2Ti", "The resistivity of foreign atoms on the Al site 4j of Al2Ti", "The resistivity of Cl paired with a vacancy or a displaced atom in conductors for wiring"], "structures, in r²SCAN": {"crystal": {"primitive vectors, Å": [[3.9157, 0.0, 0.0], [0.0, 0.0, 3.9897], [1.9578, -6.0389, 0.0]], "atoms, Å": ["Ti 1.9578 -4.1496 0", "Ti 3.9157 -1.8893 0", "Al 1.9578 0 0", "Al 0 0 1.9949", "Al 1.9578 -2.084 1.9949", "Al 3.9157 -3.9549 1.9949"], "supercell, in primitive vectors": [[-3, 3, 0], [3, 3, 0], [-2, 0, -2]]}, "Cl between the sites": {"place in the crystal, Å": [1.958, -2.115, 0.673], "nearest atoms, from there": ["Cl 0 0 0", "Al 0 -0.018 2.146", "Ti 0 -2.162 -0.749", "Ti 2.145 0.277 -0.789", "Ti -2.145 0.277 -0.789", "Al 0 2.256 -0.85", "Al 0 0.044 -2.819", "Al 1.986 -1.871 1.42", "Al -1.986 -1.871 1.42", "Al 2 2.112 1.365", "Al -2 2.112 1.365", "Al 1.964 -1.836 -2.683", "Al -1.964 -1.836 -2.683", "Al 1.989 2.132 -2.71", "Al -1.989 2.132 -2.71", "Al 0 2.197 3.382", "Ti 0 -2.177 3.401", "Ti -2.132 0.257 3.424", "Ti 2.132 0.257 3.424", "Al 3.928 0.037 1.333", "Al -3.928 0.037 1.333", "Al 0 -3.938 1.331", "Al 0 4.176 1.339", "Ti 3.903 -2.031 -0.673", "Ti -3.903 -2.031 -0.673", "Al -1.977 -3.949 -0.671", "Al 1.977 -3.949 -0.671"]}, "Cl bound to a vacancy on the Ti site": {"place in the crystal, Å": [1.958, -4.15, 0.0], "nearest atoms, from there": ["Cl 0 0.786 0", "Al -1.943 -1.834 0", "Al 1.943 -1.834 0", "Al 0 -1.844 -1.967", "Al 0 -1.844 1.967", "Al 2.012 0.152 2.05", "Al 2.012 0.152 -2.05", "Al -2.012 0.152 -2.05", "Al -2.012 0.152 2.05", "Ti 1.984 2.261 0", "Ti -1.984 2.261 0", "Al 0 2.153 2.122", "Al 0 2.153 -2.122", "Ti 0 -3.755 0", "Ti 3.949 -0.007 0", "Ti -3.949 -0.007 0", "Ti 0 -0.002 3.997", "Ti 0 -0.002 -3.997", "Al 0 4.177 0", "Al 3.926 -1.889 1.995", "Al 3.926 -1.889 -1.995", "Al -3.926 -1.889 -1.995", "Al -3.926 -1.889 1.995", "Al 1.96 -1.892 3.993", "Al -1.96 -1.892 -3.993", "Al -1.96 -1.892 3.993", "Al 1.96 -1.892 -3.993"]}, "Cl on the Al site 2b": {"place in the crystal, Å": [1.958, 0.0, 0.0], "nearest atoms, from there": ["Cl 0 0 0.398", "Ti -1.872 1.826 0.003", "Ti 1.872 1.826 0.003", "Ti 1.872 -1.826 0.003", "Ti -1.872 -1.826 0.003", "Al 1.96 0 -2.057", "Al -1.96 0 -2.057", "Al 2.058 0 2.1", "Al -2.058 0 2.1", "Al 0 2.109 -2.07", "Al 0 -2.109 -2.07", "Al 0 2.2 2.117", "Al 0 -2.2 2.117", "Al 3.889 0 -0.01", "Al -3.889 0 -0.01", "Al 0 0 3.987", "Al 0 0 -4.021", "Ti 0 4.129 0.005", "Ti 0 -4.129 0.005", "Al -1.957 3.951 -1.996", "Al 1.957 3.951 -1.996", "Al 1.957 -3.951 -1.996", "Al -1.957 -3.951 -1.996"]}, "Cl bound to a vacancy on the Al site 2d": {"place in the crystal, Å": [0.0, 0.0, 1.995], "nearest atoms, from there": ["Cl 0 0.749 0", "Ti 0 -1.953 2.016", "Ti 0 -1.953 -2.016", "Al 1.934 -2.082 0", "Al -1.934 -2.082 0", "Ti 0 1.941 -2.103", "Ti 0 1.941 2.103", "Al -1.984 -0.029 2.074", "Al 1.984 -0.029 -2.074", "Al 1.984 -0.029 2.074", "Al -1.984 -0.029 -2.074", "Al 2.042 2.21 0", "Al -2.042 2.21 0", "Al 3.872 -0.001 0", "Al -3.872 -0.001 0", "Al 0 -3.943 0", "Al 0 -0.021 3.985", "Al 0 -0.021 -3.985", "Al 0 4.022 0", "Ti 3.897 1.886 -1.991", "Ti 3.897 1.886 1.991", "Ti -3.897 1.886 -1.991", "Ti -3.897 1.886 1.991", "Ti 3.913 -1.898 -1.994", "Ti 3.913 -1.898 1.994", "Ti -3.913 -1.898 -1.994", "Ti -3.913 -1.898 1.994"]}, "Cl bound to a vacancy on the Al site 4j": {"place in the crystal, Å": [1.958, -2.084, 1.995], "nearest atoms, from there": ["Cl 0 -0.185 0.685", "Al 2.017 -1.964 -0.043", "Al -2.017 -1.964 -0.043", "Al 0 2.055 -1.979", "Ti -1.987 0.234 2.039", "Ti 1.988 0.234 2.039", "Ti 2.001 0.19 -2.037", "Ti -2.001 0.19 -2.037", "Ti 0 -2.084 -2.027", "Al 1.994 2.118 -0.013", "Al -1.994 2.118 -0.013", "Ti 0 -2.129 2.041", "Al 0 2.175 2.091", "Al 3.886 0.006 -0.003", "Al -3.886 0.006 -0.003", "Al 0 -3.956 -0.007", "Al 0 0.002 -3.965", "Al 0 0.009 4.043", "Al 0 4.165 -0.007", "Al -1.954 -1.863 3.983", "Al 1.954 -1.863 3.983", "Al 1.964 -1.874 -3.999", "Al -1.964 -1.874 -3.999", "Ti -3.907 -2.064 2", "Ti 3.907 -2.064 2", "Al 1.967 -3.974 1.999", "Al -1.967 -3.974 1.999"]}, "Cl at a vacancy of Ti, near Ti on the Al site 4j": {"place of the site that lost its atom, Å": [1.958, -2.084, 1.995], "nearest atoms, from there": ["Ti 0 0.023 0.087", "Cl 0 -1.201 -1.931", "Al 2.032 -1.909 0.075", "Al -2.032 -1.909 0.075", "Al 1.943 2.051 -0.007", "Al -1.943 2.051 -0.007", "Ti -1.988 0.173 2.008", "Ti 1.988 0.173 2.008", "Al 0 2.067 1.976", "Ti 2.019 0.176 -2.03", "Ti -2.019 0.176 -2.03", "Al 0 2.091 -1.967", "Ti 0 -2.07 2.007", "Al 0 -3.903 -0.023", "Al 3.928 -0.007 0.001", "Al -3.928 -0.007 0.001", "Al 0 -0.006 3.984", "Al 0 0.084 -4.13", "Al 0 4.162 -0.002", "Al -1.945 -3.885 -1.986", "Al 1.945 -3.885 -1.986", "Al -1.971 -1.879 4.002", "Al 1.971 -1.879 4.002", "Al 1.972 -3.96 1.995", "Al -1.972 -3.96 1.995", "Al -3.922 2.089 1.991", "Al 3.922 2.089 1.991", "Al 2.009 -1.913 -4.041", "Al -2.009 -1.913 -4.041", "Al 0 -3.903 -3.959"]}}, "run_times": ["r²SCAN relaxation of the perfect crystal in our DFT code (6 atoms): 32 s on 8 vCPUs (AMD EPYC).", "r²SCAN relaxations from several starts, without symmetry, in our DFT code, 6 runs (72 to 73 atoms): 379 to 2,122 s each on 16 vCPUs (AMD EPYC, AMD EPYC 9755, Intel Xeon, Intel Xeon 6975P-C).", "r²SCAN search for lower electronic states in our DFT code, 6 runs (72 to 73 atoms): 307 to 1,199 s each on 16 vCPUs (AMD EPYC, Intel Xeon, Intel Xeon 6975P-C).", "PBEsol stresses of the perfect crystal, for its volume, in our DFT code (6 atoms): 42 s on 8 vCPUs (AMD EPYC).", "PBEsol search for lower electronic states in our DFT code, 6 runs (72 to 73 atoms): 88 to 247 s each on 16 vCPUs (AMD EPYC, Intel Xeon, Intel Xeon 6975P-C, Intel Xeon Platinum 8488C).", "RPBE stresses of the perfect crystal, for its volume, in our DFT code (6 atoms): 44 s on 8 vCPUs (AMD EPYC).", "RPBE search for lower electronic states in our DFT code, 6 runs (72 to 73 atoms): 95 to 199 s each on 16 vCPUs (AMD EPYC, Intel Xeon, Intel Xeon 6975P-C).", "r²SCAN relaxation in our DFT code, 6 runs (216 to 217 atoms): 249 to 836 s each on 16 vCPUs (AMD EPYC, Intel Xeon).", "r²SCAN residual resistivity in our DFT code, 16 runs (72 to 217 atoms): 85 to 944 s each on 16 vCPUs (AMD EPYC, AMD EPYC 9755, AMD EPYC 9R45, Intel Xeon, Intel Xeon 6975P-C).", "PBEsol residual resistivity in our DFT code, 6 runs (216 to 217 atoms): 288 to 1,205 s each on 16 vCPUs (AMD EPYC, AMD EPYC 9755, Intel Xeon, Intel Xeon 6975P-C).", "RPBE residual resistivity in our DFT code, in which at least one calculation stopped for want of memory, 2 runs: 247 to 323 s each on 16 vCPUs (AMD EPYC, Intel Xeon).", "RPBE residual resistivity in our DFT code (217 atoms): 22 s on one H100.", "LAK stresses of the perfect crystal, for its volume, in our DFT code (6 atoms): 41 s on 8 vCPUs (AMD EPYC).", "LAK residual resistivity in our DFT code, in which at least one calculation stopped for want of memory: 653 s on 16 vCPUs (Intel Xeon Platinum 8488C).", "LAK residual resistivity in our DFT code (217 atoms): 28 s on one H100.", "r²SCAN single point on the perfect supercell in our DFT code, 2 runs (72 to 216 atoms): 17 to 56 s each on 16 vCPUs (AMD EPYC).", "PBEsol single point on the perfect supercell in our DFT code (216 atoms): 39 s on 16 vCPUs (AMD EPYC).", "RPBE single point on the perfect supercell in our DFT code (216 atoms): 32 s on 16 vCPUs (AMD EPYC).", "r²SCAN stresses of the perfect crystal, for its volume, in our DFT code (6 atoms): 106 s on 8 vCPUs (AMD EPYC).", "RPBE residual resistivity in our DFT code, 4 runs (216 atoms): 416 to 1,068 s each on 16 vCPUs (AMD EPYC, AMD EPYC 9755, Intel Xeon 6975P-C).", "LAK residual resistivity in our DFT code, 5 runs (216 atoms): 442 to 752 s each on 16 vCPUs (AMD EPYC, Intel Xeon).", "RPBE residual resistivity in our DFT code (216 atoms): 547 s on 32 vCPUs (AMD EPYC 9755)."]}